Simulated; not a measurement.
{"formula": "Sc2WAl3", "space_group": "P6_3/mmc", "property": "orbital make-up of the electronic states", "method": {"name": "r²SCAN, with Löwdin's projections of the states", "program": "our DFT code", "known_error": "In our tests on 61 crystals, our DFT code and VASP agreed within 0.05 eV on a centre and 1 point on a share nine times in ten, but another choice of orbitals often changes a share by 10 to 60% of itself, and typically moves a centre by 0.1 eV, or by 0.3 for an early metal's d and 0.7 for a metal's p."}, "notes": ["Our DFT code projects the states on free atoms' orbitals, made orthogonal by Löwdin's method, and our own script averages over energy, so counts and shares are approximate.", "A shell's centre is the mean energy of the middle 80% of its filled states, over all its element's atoms, and its marks are the means around their 10% and 90% points. Its count includes its share of the bonds, so a formally empty shell has one too.", "Energies are from the Fermi level, and states are counted down to −17 eV. A shell may have gaps between its marks, so its centre is a mean and needn't be a level. Weight in a distant band can pull a mark far out, and the centre too.", "Densities of states are of both spins, and are converged to about 5%, except beside narrow peaks and in dips. Those at the Fermi level are averaged over about 0.1 eV, so beside a steep edge they take in its tail.", "The rest of the states lies in shells that aren't named, such as most elements' outer s, or in no orbital, as between the atoms. Most metals' empty p shells aren't projected on, so their neighbours' counts and shares take in part of that weight.", "The d shell of Sc is wide enough to take in part of the neighbours' states, so its weight in the filled states and at the Fermi level can be too high.", "These states are calculated without spin–orbit coupling, which would split W 5d."], "values": {"filled_shells": {"Sc 3d": {"electrons_per_atom": 1.7, "centre_eV": -1.52, "lower_mark_eV": -4.3, "upper_mark_eV": -0.3}, "W 5d": {"electrons_per_atom": 5.4, "centre_eV": -1.44, "lower_mark_eV": -3.8, "upper_mark_eV": -0.3}, "Al 3p": {"electrons_per_atom": 2.4, "centre_eV": -3.0, "lower_mark_eV": -6.6, "upper_mark_eV": -0.6}}, "states_at_the_fermi_level_per_eV_per_atom": 0.48, "mean_states_per_eV_per_atom_in_ranges_from_the_fermi_level": {"−1.5 to 0 eV": 0.86, "−0.3 to 0 eV": 0.58, "0 to 0.3 eV": 0.52, "0 to 1.5 eV": 0.57}, "shares_at_the_fermi_level_percent": {"Sc 3d": 44, "W 5d": 25, "Al 3p": 22, "the rest": 9}, "states_at_the_fermi_level_per_eV_per_atom_of_its_element": {"Sc 3d": 0.64, "W 5d": 0.71, "Al 3p": 0.22}}, "structure": {"cell": {"a": 5.337, "c": 8.841}, "sites": [["Sc", "4f", "1/3", "2/3", 0.0424], ["W", "2a", 0, 0, 0], ["Al", "6h", 0.8352, 0.6704, 0.25]], "relaxed_in": "r²SCAN", "starting_structure": "a calculated one from the Alexandria database"}, "ground_state": {"method": "r²SCAN", "program": "our DFT code", "energy_above_hull_meV_per_atom": 79, "magnetic_order": "none"}, "notes_on_the_results": {"notes": ["Within 1.5 eV of the Fermi level the density of states, per eV and atom and averaged over about 0.1 eV, is highest (1.42) at −0.40 eV. It stays above half of that from −0.78 to −0.23 eV. Within 1.5 eV of the Fermi level it is lowest (0.31) at +0.80 eV."]}, "run_times": {"this_property": ["Our DFT code, r²SCAN single point with density of states (12 atoms, 256 k-points, 1,568-point k-mesh for the density of states): 13 s on 16 vCPUs (AMD EPYC)."]}}